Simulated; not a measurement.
{"formula": "La2ZnSnSe5", "space_group": "Cmc2_1", "property": "spin–orbit splittings at the band edges", "method": {"name": "r²SCAN with spin–orbit coupling", "program": "dft", "known_error": "In our tests on 11 semiconductors with no atom heavier than tellurium, r²SCAN's split-off energies were typically 5% under the measured ones (in Carrier and Wei, arXiv:cond-mat/0403409), while its gaps are usually too narrow, and its spin splittings have had only one test against measurement (Sakano et al., arXiv:1205.3005)."}, "notes": ["The bands, and so the gap, were made self-consistent with spin–orbit coupling, with no atom moved.", "Coordinates of k are in the reciprocal axes of the conventional cell."], "caution": "The crystal's structure or ground state is in some doubt; see the notes after the results.", "structure": {"cell": {"a": 4.163, "b": 18.092, "c": 12.266}, "sites": [["La", "4a", 0, 0.1104, 0], ["La", "4a", 0, 0.1268, 0.3777], ["Zn", "4a", 0, 0.4443, 0.2336], ["Sn", "4a", 0, 0.2043, 0.6716], ["Se", "4a", 0, 0.0423, 0.629], ["Se", "4a", 0, 0.2863, 0.006], ["Se", "4a", 0, 0.3199, 0.3409], ["Se", "4a", 0, 0.3634, 0.6847], ["Se", "4a", 0, 0.4948, 0.9107]], "relaxed_in": "r²SCAN+rVV10", "starting_structure": "a calculated one from the Alexandria database"}, "values": {"r²SCAN_gap_without_the_coupling_eV": 0.7, "r²SCAN_gap_with_the_coupling_eV": 0.69, "valence_top_at": "near k = (0.28, 0.97, 0)", "conduction_bottom_at": "near k = (0, 1, 0.17)", "valence_spin_splitting_meV": 6, "conduction_spin_splitting_meV": 0, "conduction_spin_splitting_coefficient_α_eV_Å": "under 0.05"}, "ground_state": {"method": "r²SCAN+rVV10", "program": "dft", "energy_above_hull_meV_per_atom": 58, "magnetic_order": "none"}, "notes_on_the_results": {"notes": ["Without the coupling, neither edge is a threefold level that lies clear of the other bands, so no split-off energy is given.", "Spins at the valence edge: the band's two branches lie 6.3 meV apart. The edge is a valley away from the k-points at which time reversal makes them meet, so it has no linear coefficient. Of such points the band comes nearest to the edge at the zone-boundary point k = (0.5, 0.5, 0), 335 meV lower, near which its branches part by 2αk, with α of 0.16 eV Å roughly along [1 0 0], 0.06 along [0 0 1], and next to nothing at right angles to both.", "Spins at the conduction edge: the band's two branches lie within 1 meV of each other. Near the zone-boundary point k = (0, 1, 0) they have no splitting that is linear in k, or one with a coefficient under 0.05 eV Å. The fit gives about 0.034, which is too small to be resolved here.", "The remaining notes are on the crystal's structure and ground state.", "At its size, the gap in r²SCAN+rVV10 is typically 20 to 40% too narrow, by our tests, and can be under half the real one."]}, "run_times": {"this_property": ["r²SCAN single point, 2 runs (18 atoms): 20 s (24 k-points) and 38 s (80 k-points) on 4 vCPUs (AMD EPYC).", "r²SCAN single point with band energies, 3 runs (18 atoms, 80 k-points): from 19 s (bands at 20 k-points) to 40 s (bands at 86 k-points) on 16 vCPUs (AMD EPYC), summing to 79 s.", "r²SCAN+SOC single point with band energies (18 atoms, 40 k-points, with a search for the band edges over many further k-points): 2.5 min on 16 vCPUs (AMD EPYC).", "Together these used 64 vCPU-minutes."]}}